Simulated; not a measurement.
{"formula": "Li2CaP2O7", "space_group": "R32", "property": "refractive index and optical absorption", "method": {"name": "r²SCAN by independent particles, moved to HSE06's gap, without excitons, local fields, phonons or spin–orbit coupling", "program": "dft", "known_error": "In our tests on 54 crystals with direct gaps over 1.2 eV, it missed the refractive index measured below the gap by 3% on average, while Abbe numbers were about a quarter too high, and absorption near the edge was often only half the measured."}, "notes": ["The onsets share the error of HSE06's gap. In our tests on 19 crystals other than halides to which it gave over 6 eV, HSE06 missed the measured gap, mostly an edge of absorption, by 0.65 eV on average, and was usually too narrow.", "Coordinates of k are in the reciprocal axes of the conventional cell.", "The remaining notes are on the crystal's structure and ground state.", "The gap in r²SCAN is typically 20 to 30% too narrow, by our tests."], "values": {"refractive_index_at_long_wavelengths": 1.52, "electronic_permittivity": 2.31, "refractive_index_at_589_nm": 1.53, "birefringence_at_long_wavelengths": 0.001, "birefringence_at_589_nm": 0.0, "abbe_number": 78, "onset_of_direct_absorption_at_1_per_μm_eV": 7.68, "onset_above_band_gap_eV": 0.75, "onset_of_direct_absorption_at_10_per_μm_eV": 8.78, "direct_absorption_at_589_nm_per_μm": 0, "efficiency_of_an_ideal_solar_cell_0.5_μm_thick_by_direct_absorption_percent": 0.0}, "structure": {"cell": {"a": 5.127, "c": 21.018}, "sites": [["Li", "6c", 0, 0, 0.2468], ["Ca", "3a", 0, 0, 0], ["P", "6c", 0, 0, 0.4244], ["O", "3b", 0, 0, 0.5], ["O", "18f", 0.0034, 0.2864, 0.4042]], "relaxed_in": "r²SCAN", "starting_structure": "a calculated one from the Alexandria database"}, "ground_state": {"method": "r²SCAN", "program": "dft", "energy_above_hull_meV_per_atom": 58, "magnetic_order": "none"}, "notes_on_the_results": {"notes": ["Every transition is moved up by 1.18 eV, which makes the least direct gap 6.99 eV, as in HSE06. The band gap in HSE06 is 6.93 eV, and without phonons nothing is absorbed between the two.", "The transition across r²SCAN's least direct gap, at a point near k = (0, 0, 0.2), is weak: its Kane energy 2|p|²/m is 0.07 eV, as a mean over polarisations (0.11 across c and 0.00 along c). The first transition at that point whose mean Kane energy is 1 eV or more lies 1.45 eV higher.", "Direct absorption that is under 1 per μm, but can still matter in a thick piece, begins at the least direct gap of 6.99 eV.", "Some polarisation reaches 1 per μm at 7.62 eV, and at 7.89 eV all of them do, a spread of 0.27 eV. By axis, it is first reached at 7.62 eV across c and 7.89 eV along c.", "Up to 14 eV, the mean ε₂, smoothed by 0.1 eV, has peaks of 1.6 at 9.7 eV, 3.3 at 11.3 eV and 3.3 at 12.2 eV."]}, "run_times": {"this_property": ["HSE06 single point with band energies (12 atoms, 32 k-points, bands at 2 k-points): 30 s on 16 vCPUs (Intel Xeon).", "r²SCAN single point with independent-particle optics (12 atoms, 108 k-points, 77 bands, k·p interpolation between the k-points): 57 s on 4 vCPUs (Intel Xeon).", "r²SCAN single point with independent-particle optics (12 atoms, 108 k-points, 1 k-point for the optics, 30 empty bands): 19 s on 4 vCPUs (Intel Xeon).", "Together these used 13 vCPU-minutes."]}}